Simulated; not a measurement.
{"formula": "Cr3Ga", "space_group": "Pm-3n", "property": "relaxed structure and ground state", "method": {"name": "vdW-DF2", "program": "VASP 6.6.1", "in_general": "The crystal is relaxed with density functional theory in VASP, a plane-wave PAW code, using vdW-DF2, a nonlocal van der Waals functional, with spin. DFT starts from a learned potential's guess (PET-MAD or PET-OMat) where that lies near the starting structure, and from the starting structure too where the guess goes far. A few collinear magnetic orders are tried wherever a moment survives, and the relaxation keeps the starting symmetry unless such an order lowers it. All this is at 0 K, for perfectly ordered crystals, without zero-point energy, spin–orbit coupling or a Hubbard U. VASP gives the energies, forces and stresses, and our own optimiser moves the atoms and the cell, with the stress corrected for the finite cutoff."}, "structure": {"cell": {"a": 4.679}, "sites": [["Cr", "6c", 0.25, 0, 0.5], ["Ga", "2a", 0, 0, 0]], "relaxed_in": "vdW-DF2", "starting_structure": "a measured one from the Crystallography Open Database", "before_relaxation": {"space_group": "Pm-3n", "cell": {"a": 4.652}, "sites": [["Cr", "6c", 0.25, 0, 0.5], ["Ga", "2a", 0, 0, 0]]}}, "values": {"volume_Å3_per_atom": 12.8, "density_g_per_cm3": 7.32, "formation_energy_eV_per_atom": 0.099, "band_gap_eV": 0.0, "magnetic_order": "none"}, "measured": ["Measured at an unlisted temperature: a = 4.652 Å (Girgis, Journal of the Less-Common Metals 65, 1, 1979; COD 1524415). The relaxed volume is 1.8% larger."], "notes_on_the_results": {"notes": ["Relaxed Cr₃Ga: space group Pm-3n, 8 atoms in the primitive cell, 12.80 Å³ per atom, 7.32 g/cm³", "Neighbours: Cr has 10 Cr (2 at 2.34 and 8 at 2.87 Å) and 4 Ga at 2.62 Å. Ga has 12 Cr at 2.62 Å [icosahedron].", "Formation energy: 0.099 eV per atom, from antiferromagnetic bcc Cr (space group Im-3m) and α-Ga (space group Cmce).", "Magnetism: no moments. No lower state came from starting with parallel or opposed spins.", "Band gap (vdW-DF2): none, so it is a metal. The density of states at the Fermi level, averaged over about 0.1 eV, is 0.80 per eV per atom."]}, "run_times": {"this_calculation": ["VASP, vdW-DF2 single point, 10 runs (8 atoms): from 34 s (256 k-points, light settings) to 4.0 min (256 k-points, spin-polarised, light settings) on 16 vCPUs, summing to 18 min.", "VASP, vdW-DF2 single point, 7 runs (16 atoms, 128 k-points, spin-polarised, light settings): 4.9 to 11 min each on 32 vCPUs, summing to 52 min.", "The learned potential PET-OMat, finite-difference Hessian to precondition DFT's relaxation, 4 runs (8 atoms): 7 to 9 s each on 4 vCPUs (Intel Xeon), summing to 30 s.", "VASP, vdW-DF2 relaxation, 4 runs (8 atoms): from 2.1 min (256 k-points, 3 steps) to 17 min (256 k-points, spin-polarised, 6 steps) on 16 vCPUs (AMD EPYC), summing to 34 min.", "VASP, vdW-DF2 single point with band energies (8 atoms, 500 k-points, bands at 72 k-points): 95 s on 16 vCPUs (AMD EPYC).", "Together these used 42 vCPU-hours."]}}